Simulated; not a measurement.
{"formula": "BiN2F3", "space_group": "P2_1/m", "property": "band gap", "method": {"name": "HSE06, without phonons or spin–orbit coupling, but for the values that name the coupling", "program": "dft", "known_error": "In our tests on 56 compounds of Tl, Pb or Bi, HSE06 without spin–orbit coupling missed the measured gap by 0.5 eV on average, and was usually too wide."}, "notes": ["HSE06's band edges were sought on its k-mesh, at points where the ground state's bands lie at or near their edges, and where its own levels pointed to a narrower gap. So a place that symmetry doesn't fix is usually taken from those bands, and is only rough.", "The change that spin–orbit coupling makes to the gap is from HSE06 made self-consistent with it.", "In our tests on 16 gaps under 4 eV, HSE06 with the coupling was 0.2 eV narrower than measured on average, and it can be 1 eV narrower in an ionic crystal.", "Coordinates of k are in the reciprocal axes of the conventional cell."], "caution": "The crystal's structure or ground state is in some doubt; see the notes after the results.", "structure": {"cell": {"a": 4.421, "b": 7.145, "c": 6.659, "beta": 86.03}, "sites": [["Bi", "2e", -0.0869, 0.25, 0.0629], ["N", "2e", 0.257, 0.25, 0.4631], ["N", "2e", 0.4801, 0.25, 0.5246], ["F", "2e", 0.399, 0.25, -0.0042], ["F", "4f", -0.0654, 0.0556, 0.8206]], "relaxed_in": "r²SCAN+rVV10", "starting_structure": "a calculated one from the Alexandria database"}, "values": {"band_gap_eV": 6.31, "gap_type": "indirect", "valence_top_at": "near k = (0.5, 0.26, 0.08)", "conduction_bottom_at": "near k = (0.37, 0, −0.02)", "least_direct_gap_eV": 6.39, "least_direct_gap_at": "near k = (0.39, 0.07, 0)", "band_gap_with_spin_orbit_eV": 5.59, "least_direct_gap_with_spin_orbit_eV": 5.67}, "ground_state": {"method": "r²SCAN+rVV10", "program": "dft", "energy_above_hull_meV_per_atom": 102, "band_gap_eV": 5.33, "band_gap_with_spin_orbit_eV": 4.72, "magnetic_order": "none"}, "notes_on_the_results": {"notes": ["The remaining notes are on the crystal's structure and ground state.", "The crystal's relaxation moved far from the starting structure."]}, "run_times": {"this_property": ["HSE06 single point with band energies, 2 runs (12 atoms): 12 s (20 k-points, bands at 5 k-points) and 14 s (24 k-points, bands at 6 k-points) on 16 vCPUs (AMD EPYC).", "HSE06+SOC single point with band energies (12 atoms, 20 k-points, bands at 5 k-points): 90 s on 16 vCPUs (AMD EPYC).", "Together these used 31 vCPU-minutes."]}}